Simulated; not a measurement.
{"formula": "Rb2US2Br2", "space_group": "I4/mmm", "property": "band gap", "method": {"name": "HSE06, without phonons or spin–orbit coupling", "program": "dft", "known_error": "We have no test on such magnets, and in our tests on four magnetic dioxides of actinides HSE06 missed the measured gap by 0.3 eV on average."}, "notes": ["Whether the gap is direct is judged in the zone of the magnetic cell, which is twice as large as the crystal's primitive cell and folds its bands.", "HSE06 with spin–orbit coupling isn't set up here for magnets.", "Spin–orbit coupling, which is left out, splits a partly filled f shell, and may change this gap markedly.", "The remaining notes are on the crystal's structure and ground state.", "A partly filled 5f shell has several states in r²SCAN, and a calculation can end in one that is up to 0.1 eV per atom above the lowest, with another gap and another ranking of the magnetic orders.", "The ground state's moments on uranium are the spins alone, without the orbital moments that spin–orbit coupling brings. The real moments on uranium, and their order, may be quite different, or they may vanish.", "r²SCAN puts the filled 5f levels of uranium too high and the empty ones too low, so the real gap may be much wider than r²SCAN's.", "r²SCAN+rVV10 can choose the wrong magnetic order, or give one to a crystal that really has none."], "caution": "The crystal's structure or ground state is in some doubt; see the notes after the results.", "structure": {"cell": {"a": 5.27, "c": 17.279}, "sites": [["Rb", "4e", 0, 0, 0.3659], ["U", "2a", 0, 0, 0], ["S", "4c", 0, 0.5, 0], ["Br", "4e", 0, 0, 0.1684]], "relaxed_in": "r²SCAN+rVV10", "starting_structure": "a calculated one from the Alexandria database"}, "values": {"band_gap_eV": 2.45, "gap_type": "indirect", "least_direct_gap_eV": 2.51, "band_gap_with_spin_orbit_eV": null}, "ground_state": {"method": "r²SCAN+rVV10", "program": "dft", "energy_above_hull_meV_per_atom": 72, "band_gap_eV": 0.72, "magnetic_order": "antiferromagnetic", "kind_of_order_is_decided_in_this_method": false}, "notes_on_the_results": {"notes": ["The remaining notes are on the crystal's structure and ground state.", "The magnetic order is undecided, since the lowest states are too close to rank with confidence.", "The gap depends on the order: in r²SCAN+rVV10 and on the same k-points, another state, with a net moment of 2.0 μB per formula unit, has a gap that is 0.20 eV narrower.", "In its magnetic order, a distortion strains the crystal by up to 0.3% and shifts atoms by up to 0.02 Å, which is averaged out in the structure that is given."]}, "run_times": {"this_property": ["HSE06 single point with band energies, 2 runs (14 atoms, 16 k-points, bands at 3 k-points, spin-polarised): 10 to 14 min each on 16 vCPUs (Intel Xeon).", "PBEsol+U single point, 3 runs (14 atoms, 9 k-points, spin-polarised): 7 s to 2.1 min each on 4 vCPUs (Intel Xeon), summing to 2.6 min.", "PBEsol+U search for the lowest filling of the orbitals (14 atoms, 9 k-points, spin-polarised, light settings): 73 s on 4 vCPUs (Intel Xeon).", "Together these used 6.8 vCPU-hours."]}}